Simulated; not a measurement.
{"formula": "La5Pb3S", "space_group": "P6_3/mcm", "property": "Bader charges", "method": {"name": "r²SCAN, with Bader's analysis of the density", "program": "our DFT code", "known_error": "In our tests on over 100 crystals, our DFT code's and VASP's mean charges of an element differed by 0.01 e in the median, and by about 0.3 e at most, in perchlorates, where our DFT code's match a calculation with all the electrons."}, "notes": ["Sites are numbered by element in the order of the structure's list, and are given only where an element's atoms differ by 0.05 e or more.", "A Bader charge is not an oxidation state: in a salt it's usually smaller, and in an alloy it also counts how the atoms share the space.", "Our own script averages the atoms' charges, and gives any maximum of the density on a bond between two like atoms of a non-metal or metalloid to those atoms.", "Electrons between the atoms, as in an electride, count as an atom's unless the density has a maximum there.", "The values leave out spin–orbit coupling."], "caution": "The crystal's structure or ground state is in some doubt; see the notes after the results.", "values": {"mean_charges_e": {"La": 1.38, "Pb": -1.82, "S": -1.43}, "charges_of_unlike_sites_e": {"La1": 1.22, "La2": 1.49}, "mean_basin_volumes_Å3": {"La": 25.9, "Pb": 44.7, "S": 26.0}}, "structure": {"cell": {"a": 9.669, "c": 7.155}, "sites": [["La", "4d", "1/3", "2/3", 0], ["La", "6g", 0.2435, 0, 0.25], ["Pb", "6g", 0.6047, 0, 0.25], ["S", "2b", 0, 0, 0]], "relaxed_in": "r²SCAN", "starting_structure": "a calculated one from the Materials Project"}, "ground_state": {"method": "r²SCAN", "program": "our DFT code", "energy_above_hull_meV_per_atom": 0, "magnetic_order": "ferromagnetic", "kind_of_order_is_decided_in_this_method": false}, "notes_on_the_results": {"notes": ["The remaining notes are on the crystal's structure and ground state.", "The magnetic order is undecided, since a rougher run with opposed spins, which are slight within the atomic spheres, ended near or below parallel spins and wasn't followed up. DFT often gives a metal weak moments that the real one lacks, so this one's may not be real."]}, "run_times": {"this_property": ["Our DFT code, r²SCAN single point with Bader charges (18 atoms, 175 k-points, spin-polarised): 58 s on 16 vCPUs (AMD EPYC)."]}}